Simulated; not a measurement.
{"formula": "C14H9BrOS", "space_group": "P2_1", "property": "band gap under pressure", "method": {"name": "r²SCAN+rVV10, from cells of slightly less and more volume with the shape and atoms relaxed, at 0 K", "program": "dft", "known_error": "In our tests of r²SCAN on nine mostly stiff crystals without moments, the gap's dE/d ln V was on average 1.0 eV from the measured one and its dE/dP 7 meV per GPa, though a soft crystal's error per GPa can be many times that."}, "notes": ["Its molecules, chains or layers are only weakly bound to one another, so the modulus, and any slope per GPa, is rough.", "The remaining notes are on the crystal's structure and ground state.", "In a crystal of molecules, the gap in r²SCAN+rVV10 was typically 35 to 45% narrower than by G₀W₀ in our tests."], "values": {"gap_slope_with_pressure_meV_per_GPa": -107, "gap_slope_with_log_volume_eV": 1.39, "least_direct_gap_slope_with_log_volume_eV": 1.5, "hydrostatic_bulk_modulus_GPa": 12.9}, "structure": {"cell": {"a": 5.933, "b": 4.92, "c": 18.597, "beta": 91.83}, "sites": [["C", "2a", 0.0137, 0, 0.3177], ["C", "2a", 0.0303, 0.8043, 0.583], ["C", "2a", 0.0609, 0.2752, 0.8067], ["C", "2a", 0.0996, 0.1159, 0.381], ["C", "2a", 0.1518, 0.7792, 0.9462], ["C", "2a", 0.1538, 0.6099, 0.8867], ["C", "2a", 0.2006, 0.568, 0.7098], ["C", "2a", 0.2419, 0.8731, 0.6114], ["C", "2a", 0.2704, 0.4217, 0.7781], ["C", "2a", 0.3298, 0.758, 0.6744], ["C", "2a", 0.33, 0.6117, 0.839], ["C", "2a", 0.3336, 0.9567, 0.9562], ["C", "2a", 0.4892, 0.4626, 0.0912], ["C", "2a", 0.4895, 0.2868, 0.1501], ["H", "2a", 0.0352, 0.3981, 0.466], ["H", "2a", 0.0148, 0.775, 0.9833], ["H", "2a", 0.0946, 0.0694, 0.8257], ["H", "2a", 0.2661, 0.0641, 0.4023], ["H", "2a", 0.3388, 0.0908, 1.0025], ["H", "2a", 0.3499, 0.285, 0.1864], ["H", "2a", 0.3504, 0.6027, 0.0819], ["H", "2a", 0.4047, 0.2761, 0.7679], ["H", "2a", 0.4962, 0.8143, 0.6951], ["O", "2a", 0.0137, 0.9305, 0.1319], ["S", "2a", 0.1523, 0.7585, 0.2653], ["Br", "2a", 0.4147, 0.136, 0.5623]], "relaxed_in": "r²SCAN+rVV10", "starting_structure": "a measured one from the Crystallography Open Database"}, "ground_state": {"method": "r²SCAN+rVV10", "program": "dft", "energy_above_hull_meV_per_atom": 211, "band_gap_eV": 3.3, "magnetic_order": "none"}, "notes_on_the_results": {"notes": ["With 2% less and more volume (steps of 0.02 in ln V), and the shape and atoms relaxed, the pressure changes by +0.28 and −0.24 GPa, which is a bulk modulus of 12.9 GPa. Each 1% of volume changes a by 0.33%, b by 0.41% and c by 0.26%, and the angles too.", "The r²SCAN+rVV10 gap changes by −28 meV when squeezed and by +27 meV when stretched, so dE/d ln V is 1.39 eV and dE/dP is −107.4 meV per GPa.", "The least direct gap changes by −31 meV when squeezed and by +29 meV when stretched, so its dE/d ln V is 1.50 eV and its dE/dP is −115.7 meV per GPa."]}, "run_times": {"this_property": ["r²SCAN+rVV10 relaxation in a fixed cell, 9 runs (52 atoms, 84 k-points): from 44 s (1 step) to 2.6 min (9 steps) on 16 vCPUs (Intel Xeon), summing to 15 min.", "r²SCAN+rVV10 single point with band energies, 3 runs (52 atoms, 18 k-points, bands at 38 k-points): 29 to 31 s each on 16 vCPUs (Intel Xeon), summing to 90 s.", "Together these used 4.3 vCPU-hours."]}}